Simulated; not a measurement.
{"formula": "LuFe2", "space_group": "Fd-3m", "property": "relaxed structure and ground state", "method": {"name": "PBEsol", "program": "VASP 6.6.1", "in_general": "The crystal is relaxed with density functional theory in VASP, a plane-wave PAW code, using PBEsol, a GGA functional, with spin. DFT starts from a learned potential's guess (PET-MAD or PET-OMat) where that lies near the starting structure, and from the starting structure too where the guess goes far. A few collinear magnetic orders are tried wherever a moment survives, and the relaxation keeps the starting symmetry unless such an order lowers it. All this is at 0 K, for perfectly ordered crystals, without zero-point energy, spin–orbit coupling, a Hubbard U or long-range dispersion forces. VASP gives the energies, forces and stresses, and our own optimiser moves the atoms and the cell, with the stress corrected for the finite cutoff."}, "structure": {"origin_choice": 2, "cell": {"a": 7.002}, "sites": [["Lu", "8a", 0.125, 0.125, 0.125], ["Fe", "16d", 0.5, 0.5, 0.5]], "relaxed_in": "PBEsol", "starting_structure": "a calculated one from the Materials Project", "before_relaxation": {"space_group": "Fd-3m", "origin_choice": 2, "cell": {"a": 7.204}, "sites": [["Lu", "8a", 0.125, 0.125, 0.125], ["Fe", "16d", 0.5, 0.5, 0.5]]}}, "values": {"volume_Å3_per_atom": 14.31, "density_g_per_cm3": 11.09, "formation_energy_eV_per_atom": -0.155, "band_gap_eV": 0.0, "magnetic_order": "ferromagnetic", "net_spin_moment_μB_per_formula_unit": 2.77, "largest_atomic_spin_moment_μB": 1.63}, "notes_on_the_results": {"notes": ["Relaxed LuFe₂: space group Fd-3m, 6 atoms in the primitive cell, 14.31 Å³ per atom, 11.09 g/cm³", "Neighbours: Lu has 12 Fe at 2.90 Å and 4 Lu at 3.03 Å. Fe has 6 Fe at 2.48 Å and 6 Lu at 2.90 Å [icosahedron].", "Formation energy: −0.155 eV per atom, from hcp Lu (space group P6_3/mmc) and hcp Fe (space group P6_3/mmc, antiferromagnetic in PBEsol, unlike the real metal; PBEsol puts this form 36 meV per atom lower than bcc Fe).", "Magnetism: ferromagnetic, with a net moment of 2.77 μB per formula unit (μ₀M = 0.753 T). The moments within atomic spheres, whose radii are about 0.4 of each atom's shortest bond and so grow with it, are Lu −0.21, Fe 1.63 μB.", "This is the lowest state found from 11 collinear starts. On the structure relaxed from parallel spins, rougher runs with fewer k-points give the states these energies in meV per Fe, by the share of Fe–Fe pairs that are opposed: parallel, 0; 1/4 at 2.48 Å and half at 4.29 Å, +83; 1/3 at 2.48 Å and 2/3 at 4.29 Å, +100; 2/3 at 2.48 Å and 2/3 at 4.29 Å (1.1 μB on Fe), +138. With each relaxed and with the full k-points, the best other state lies 82 meV per Fe higher. The list leaves out further states, from +166 up.", "Band gap (PBEsol): none, so it is a metal. The density of states at the Fermi level, averaged over about 0.1 eV, is 0.89 per eV per atom. Its spin polarisation is 30%, in favour of the majority spin."]}, "run_times": {"this_calculation": ["VASP, PBEsol single point, 16 runs: from 18 s (6 atoms, 7×7×7 k-mesh, light settings) to 18 min (12 atoms, 256 k-points, spin-polarised) on 16 vCPUs, summing to 47 min.", "The learned potential PET-OMat, finite-difference Hessian to precondition DFT's relaxation, 2 runs: 10 s (12 atoms) and 14 s (6 atoms) on 4 vCPUs (Intel Xeon).", "VASP, PBEsol relaxation, 2 runs (spin-polarised, 4 steps): 2.2 min (6 atoms, 6×6×6 k-mesh) and 16 min (12 atoms, 108 k-points) on 16 vCPUs.", "VASP, PBEsol single point with band energies (6 atoms, 8×8×8 k-mesh, bands at 68 k-points, spin-polarised): 4.6 min on 16 vCPUs (AMD EPYC).", "Together these used 19 vCPU-hours."]}}